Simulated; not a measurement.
{"formula": "Pd12Sn3Bi", "space_group": "P4/mmm", "property": "Bader charges", "method": {"name": "r²SCAN, with Bader's analysis of the density", "program": "our DFT code", "known_error": "In our tests on over 100 crystals, our DFT code's and VASP's mean charges of an element differed by 0.01 e in the median, and by about 0.3 e at most, in perchlorates, where our DFT code's match a calculation with all the electrons."}, "notes": ["Sites are numbered by element in the order of the structure's list, and are given only where an element's atoms differ by 0.05 e or more.", "A Bader charge is not an oxidation state: in a salt it's usually smaller, and in an alloy it also counts how the atoms share the space.", "Our own script averages the atoms' charges, and gives any maximum of the density on a bond between two like atoms of a non-metal or metalloid to those atoms.", "Electrons between the atoms, as in an electride, count as an atom's unless the density has a maximum there.", "The values leave out spin–orbit coupling."], "structure": {"cell": {"a": 4.03, "c": 16.074}, "sites": [["Pd", "1a", 0, 0, 0], ["Pd", "1b", 0, 0, 0.5], ["Pd", "2g", 0, 0, 0.2476], ["Pd", "4i", 0, 0.5, 0.1236], ["Pd", "4i", 0, 0.5, 0.3693], ["Sn", "1c", 0.5, 0.5, 0], ["Sn", "2h", 0.5, 0.5, 0.2453], ["Bi", "1d", 0.5, 0.5, 0.5]], "relaxed_in": "r²SCAN", "starting_structure": "a calculated one from the Alexandria database"}, "values": {"mean_charges_e": {"Pd": -0.27, "Sn": 0.86, "Bi": 0.68}, "charges_of_unlike_sites_e": {"Pd1": -0.28, "Pd2": -0.25, "Pd3": -0.27, "Pd4": -0.3, "Pd5": -0.25}, "mean_basin_volumes_Å3": {"Pd": 16.3, "Sn": 15.6, "Bi": 18.6}}, "ground_state": {"method": "r²SCAN", "program": "our DFT code", "energy_above_hull_meV_per_atom": 1, "magnetic_order": "none"}, "run_times": {"this_property": ["Our DFT code, r²SCAN single point with Bader charges (16 atoms, 864 k-points): 28 s on 16 vCPUs (AMD EPYC)."]}}